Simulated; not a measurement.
{"fragment": "SiHCl", "formula": "SiHCl", "face": "Co(0001)", "about": "Part of a network of reactions for the thermal atomic layer deposition of Co on itself. The slab was cut from the crystal at rev-vdW-DF2's lattice (a = 2.478, c = 4.003 Å), and is 6.0 Å thick, with its lowest 50% of atoms held. It's a magnet in rev-vdW-DF2, with up to 1.7 μB on an atom, and the learned potentials that proposed its structures take no spin. In rev-vdW-DF2's tests of this slab with Cl, CO and an adatom, a finer k-mesh than the energies' moved an energy of adsorption by up to 0.02 eV (1.2%), a wider cell (where the site was the same) by 0.01 eV (0.7%), and more held layers by 0.02 eV (0.9%), where the percentages are of those energies' mean size. r²SCAN+rVV10 makes the clean slab a stronger magnet than rev-vdW-DF2 does (1.80 μB an atom against 1.67), and can stand apart on it: counted from CH₄ and H₂, it puts a C atom 0.67 eV higher, against at most 0.13 on the pure metals without spin.", "method": "Plane-wave PAW DFT. rev-vdW-DF2 made the structures and vibrations, from starts that learned potentials proposed, and r²SCAN+rVV10, optB88-vdW and RPBE are single points on those structures. optB88-vdW is close kin to rev-vdW-DF2, so their agreement shows little, and RPBE has no dispersion, so it binds large fragments too weakly. A star marks what is adsorbed. Each fragment is alone in its cell on a clean face, where a film that grows is crowded and rough. Energies are electronic, with no zero-point energy unless they say so. The slab is Co64, with its lowest 32 atoms held, in a cell of 0.85 nm² by 22.5 Å, with a dipole correction. Its k-mesh is 2×2 shifted for structures and 3×3 shifted for energies, which are extrapolated from a Gaussian smearing of 0.2 eV. Each energy had a search for lower electronic states. rev-vdW-DF2's also tested for a magnet, and the other methods have spin only where it found one. Free molecules and solids were relaxed in rev-vdW-DF2 too, in cells and meshes of their own, and each method has one cutoff for them and the slab. Atoms count as bonded within 1.22 times the sum of their covalent radii plus 0.1 Å, and hollows of different stacking aren't told apart. Wavenumbers are with the slab held still, so by the reduced mass the stretch of a bond to one of its atoms is too low, by up to about half where that atom is much the lighter.", "search": "The learned potential PET-MAD relaxed 40 starts, which were made by docking it at random sites. It then tried 16 changes to the lowest. Another learned potential relaxed 96 more starts. DFT relaxed 3 of the proposed structures.", "known_errors": ["Against 9 binding energies of H, O and small molecules on Ru, Rh and Ir, derived from measurements, the mean absolute error was 0.33 eV (29% of the mean size) in rev-vdW-DF2, 0.49 (43%) in r²SCAN+rVV10, 0.33 (29%) in optB88-vdW and 0.29 (25%) in RPBE. In rev-vdW-DF2, all of them were too strong. RPBE's error is mostly that of NH₃ and two alkanes, which it binds too weakly or not at all. In rev-vdW-DF2, 7 differences between them of over 0.2 eV (0.61 on average) were 25% off, and 100% had the right sign. So rev-vdW-DF2 missed our pass mark (0.2 eV and 25%, with differences under 50% off and 85% right in sign). Trends between faces are barely tested. No measured case had a halogen, a precursor or a large ligand, or was on Mo or a compound.", "A random 75 early fragments were searched again, about three times as hard and from another seed. In rev-vdW-DF2 that found a state over 0.1 eV lower (3% of a mean formation energy) in 6 of them, by at most 0.8 eV. The larger ones among them had had about 50 to 65 starts on PET-MAD, where later ones have 112."], "first_starts_that_became_something_else_on_PET-MAD": {"Cl* + H* + Si*": 21, "SiCl* + H*": 11, "SiH* + Cl*": 6}, "formation_energy_eV": {"reaction": "SiH4(g) + HCl(g) → SiHCl* + 2 H2(g)", "rev-vdW-DF2": -1.94, "r²SCAN+rVV10": -1.9, "optB88-vdW": -1.89, "RPBE": -1.13, "range": "0.81 eV, 47% of their mean size (0.05 eV without RPBE)", "signs": "agree"}, "in_rev-vdW-DF2": {"bonded": "Si to 3 Co; Cl to 1 Co", "bonds_to_the_slab_Å": {"Si1–Co(s)": [2.23, 2.23, 2.63], "Cl3–Co(s)": [2.5]}, "own_bonds_Å": {"Si1–H2": 1.5, "Si1–Cl3": 2.22}, "bader_charge_e": 0.08, "bader_charges_e": {"Si1": 1.36, "H2": -0.61, "Cl3": -0.67}, "work_function_eV": {"clean": 5.21, "with_it": 5.11}, "d_band_centre_of_the_bonded_atoms_when_clean_eV": -1.39, "moment_of_the_cell_μB": {"clean": 106.89, "with_it": 105.62}, "largest_move_of_a_slab_atom_Å": 0.09, "wavenumbers_cm-1": "52 58 113 180 311 368 407 716 2104", "structure_Å": "Si1 0.00 0.00 1.81; H2 -0.60 -0.36 3.14; Cl3 1.80 1.04 2.58; Co(s) 0.47 -1.21 0.00; Co(s) -0.81 1.01 0.00; Co(s) 1.72 0.99 0.08"}, "doubts": ["Some of these results are doubtful; see the notes after them."], "notes_on_the_results": {"doubts": ["In DFT 2 of its 3 starts didn't stay whole, and the lowest of those became SiCl* + H*, so this minimum may be a high and short-lived one, whose energy is no guide to how strongly the face binds it."]}, "run_times": ["a search for a fragment's poses with the learned potential PET-MAD (67 atoms): 275 s on 16 vCPUs (Intel Xeon).", "relaxations with a learned potential, and not DFT (67 atoms): 11 s on one shared H100.", "rev-vdW-DF2 relaxation of a slab, 4 runs (64 to 67 atoms): 82 to 493 s each on 16 vCPUs (AMD EPYC, Intel Xeon).", "rev-vdW-DF2 single point on a slab, with a search for lower electronic states, 3 runs (64 to 67 atoms): 138 to 294 s each on 16 vCPUs (AMD EPYC, Intel Xeon).", "r²SCAN+rVV10 single point on a slab, with a search for lower electronic states, 2 runs (64 to 67 atoms): 241 to 674 s each on 16 vCPUs (AMD EPYC).", "optB88-vdW single point on a slab, with a search for lower electronic states, 2 runs (64 to 67 atoms): 277 to 538 s each on 16 vCPUs (Intel Xeon).", "RPBE single point on a slab, with a search for lower electronic states, 2 runs (64 to 67 atoms): 124 to 154 s each on 16 vCPUs (AMD EPYC).", "rev-vdW-DF2 force constants of an adsorbate by finite differences in the DFT code (67 atoms): 1,109 s on 16 vCPUs (Intel Xeon)."]}